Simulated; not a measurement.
{"formula": "C4H3BrN2O", "space_group": "P2_1/c", "property": "relaxed structure and formation energy", "method": {"name": "r²SCAN+rVV10", "program": "dft", "known_error": "On molecular and organic crystals with hydrogen in our tests, none with a Hubbard U, it put 14 formation energies 0.1 eV per atom below their measured enthalpies, and made volumes 5% too small, on average. Its competing phases and elements may have used any of our builds. Put on one zero, their energies agreed within 0.13 meV per atom in nine of ten, but about one magnetic run in fifty ended in another state."}, "notes": ["The hull is built from a list of measured and predicted phases of these elements, in the same method. Most of those were relaxed by a learned potential and then loosely by DFT, which in a few left the potential's cell as it was.", "The formation energy leaves out zero-point energy, which matters with so much hydrogen, and in our tests those of compounds rich in N–H bonds lay 0.06 to 0.19 eV per atom below their measured enthalpies.", "The cohesive energy is relative to free atoms, and not to free molecules.", "An organic compound can lie far above the hull and still keep, since its bonds change only over high barriers.", "The groups are judged by their atoms' distances, and leave out bonds to metals.", "A label such as C1 counts that element's sites, in the structure's order.", "The formation energy is relative to graphite, H₂ molecules, O₂ molecules, N₂ molecules and solid Br₂.", "Our list of phases has no other structure of this formula, so none was compared.", "In a crystal of molecules, the gap in r²SCAN+rVV10 was typically 35 to 45% narrower than by G₀W₀ in our tests."], "structure": {"cell": {"a": 3.837, "b": 17.168, "c": 7.757, "beta": 105.06}, "sites": [["C", "4e", 0.0448, 0.0897, 0.2446], ["C", "4e", 0.1701, 0.2489, 0.2668], ["C", "4e", 0.1582, 0.6385, 0.3829], ["C", "4e", 0.3129, 0.1238, 0.3817], ["H", "4e", 0.2736, 0.7524, 0.4592], ["H", "4e", 0.3747, 0.6199, 0.4955], ["H", "4e", 0.4802, 0.088, 0.4869], ["O", "4e", 0.2144, 0.1801, 0.7737], ["N", "4e", 0.0965, 0.7152, 0.369], ["N", "4e", 0.3776, 0.1992, 0.3906], ["Br", "4e", 0.0451, 0.0182, 0.7603]], "relaxed_in": "r²SCAN+rVV10", "before_relaxation": {"source": "a measured one from the Crystallography Open Database", "space_group": "P2_1/c", "cell": {"a": 3.948, "b": 17.383, "c": 7.943, "beta": 106.57}, "sites": [["C", "4e", 0.0294, 0.09, 0.2489], ["C", "4e", 0.1377, 0.2483, 0.2766], ["C", "4e", 0.1766, 0.6379, 0.3761], ["C", "4e", 0.2933, 0.1238, 0.3857], ["H", "4e", 0.256, 0.746, 0.429], ["H", "4e", 0.3535, 0.6174, 0.4732], ["H", "4e", 0.4362, 0.0914, 0.474], ["O", "4e", 0.176, 0.1818, 0.7853], ["N", "4e", 0.1245, 0.7144, 0.3594], ["N", "4e", 0.3521, 0.1988, 0.3973], ["Br", "4e", 0.0405, 0.0179, 0.7611]]}}, "values": {"formation_energy_eV_per_atom": -0.18, "energy_above_hull_meV_per_atom": 261, "cohesive_energy_eV_per_atom": 4.89, "band_gap_eV": 2.56, "gap_is_direct": true, "least_direct_gap_eV": 2.56, "density_g_per_cm3": 2.36, "volume_Å3_per_atom": 11.21, "magnetic_order": "none", "covalent_groups_of_non_metals_per_formula_unit": {"C4H3BrN2O": 1}, "dimensions_of_bonding": 0, "is_polar": false, "nearest_neighbours_Å": {"H–N": 1.05, "C–H": 1.09, "C–O": 1.23, "C–N": 1.32, "C–C": 1.37, "C–Br": 1.88}, "neighbours": {"C1": "2 C at 1.37 and 1.40 Å (117° apart) and 1 Br at 1.88 Å", "C2": "1 O at 1.23 Å and 2 N at 1.37 and 1.39 Å", "C3 and C4": "1 H at 1.09 Å, 1 N at 1.32 to 1.34 Å and 1 C at 1.37 to 1.40 Å (N–C–C 119 to 123°)", "H1": "1 N at 1.05 Å, facing 1 N at 1.74 Å (N–H···N 170°)", "H2 and H3": "1 C at 1.09 Å", "O": "1 C at 1.23 Å", "N1": "1 H at 1.05 Å and 2 C at 1.34 and 1.39 Å (C–N–C 123°)", "N2": "2 C at 1.32 and 1.37 Å (120° apart)", "Br": "1 C at 1.88 Å"}, "lowest_mixture_of_other_formulas": [{"formula": "NH4Br", "space_group": "P-43m", "share_of_atoms": 0.341, "formation_energy_eV_per_atom": -0.6, "structure_is_from": "the Materials Project"}, {"formula": "C", "share_of_atoms": 0.318}, {"formula": "CO2", "space_group": "Pa-3", "share_of_atoms": 0.136, "formation_energy_eV_per_atom": -1.384, "structure_is_from": "the Materials Project"}, {"formula": "N2", "space_group": "P4_2/mnm", "share_of_atoms": 0.114, "formation_energy_eV_per_atom": -0.047, "structure_is_from": "the Materials Project"}, {"formula": "NH4Br3", "space_group": "Pnma", "share_of_atoms": 0.091, "formation_energy_eV_per_atom": -0.467, "structure_is_by_analogy": true}], "energy_above_that_mixture_meV_per_atom": 261}, "measured": ["Measured at 173 K: a = 3.948 Å, b = 17.383 Å, c = 7.943 Å and β = 106.57° (Yathirajan et al., Acta Crystallographica E, 2007; COD 2212364). The relaxed volume is 5.6% smaller. In the measured cell, the relaxed fractional coordinates put every atom but H within 0.21 Å of its measured place, and every H within 0.26 Å. A measured place of H is often rough, above all where it was found with X-rays, which hardly see H and put it too near the atom that it is bonded to.", "Measured: volume 11.87 Å³/atom (173 K, diffraction)."], "notes_on_the_results": {"notes": ["DFT reaches this structure both by itself and after a learned potential has taken the relaxation's first steps. No distortion of lower symmetry was looked for, except any that an order of spins or orbitals brings, so the crystal may be unstable against one.", "Its volume ends 6% smaller than in the measured structure from which it began. The calculation leaves out thermal and zero-point expansion.", "The strongest bonds, judged by their lengths, form separate C₄H₃ON₂Br groups, and the shortest contact between those is H–N at 1.74 Å. Between atoms other than H it is N–N at 2.78 Å.", "The relaxed crystal is itself among the listed phases, and the Materials Project or the COD lists a sample in its space group.", "No moments survive from a start with parallel spins.", "The band gap is direct, at Γ."]}, "run_times": {"relaxation_and_ground_state": ["The learned potential PET-MAD, first guess at the structure, which DFT may not use (44 atoms): 31 s on 4 vCPUs (AMD EPYC).", "r²SCAN+rVV10 single point, 2 runs (44 atoms, 20 k-points, spin-polarised): 10 to 13 s each on 16 vCPUs.", "r²SCAN+rVV10 relaxation, 5 runs (44 atoms): from 15 s (20 k-points, 2 steps) to 75 s (20 k-points, 13 steps) on 16 vCPUs (Intel Xeon), summing to 2.6 min.", "r²SCAN+rVV10 single point with band energies, 2 runs (44 atoms, 20 k-points): 4 s (bands at 5 k-points) and 34 s (bands at 59 k-points) on 16 vCPUs.", "Together these used 60 vCPU-minutes."]}}